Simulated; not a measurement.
{"fragment": "MoO2Cl2", "formula": "MoO2Cl2", "covered_by": "CH3*, 8 in the cell, or 7.2 a nm²", "face": "Mo(321)", "about": "Part of a network of reactions for the thermal atomic layer deposition of Mo on itself. The slab was cut from the crystal at rev-vdW-DF2's lattice (a = 3.149 Å), and is 8.2 Å thick, with its lowest 45% of atoms held. It has narrow (110) terraces, between close-packed steps. In rev-vdW-DF2's tests of this slab with Cl, CO and an adatom, a finer k-mesh than the energies' moved an energy of adsorption by up to 0.02 eV (0.9%), a wider cell (where the site was the same) by 0.010 eV (0.5%), and more held layers by 0.007 eV (0.4%), where the percentages are of those energies' mean size.", "method": "Plane-wave PAW DFT in our DFT code. rev-vdW-DF2 made the structures and vibrations, from starts that learned potentials proposed, and r²SCAN+rVV10, optB88-vdW and RPBE are single points on those structures. optB88-vdW is close kin to rev-vdW-DF2, so their agreement shows little. RPBE has no dispersion, so it binds large fragments too weakly, to the slab and to each other. A star marks what is adsorbed. Energies are electronic, with no zero-point energy unless they say so. PET-MAD ran with D3 dispersion. The slab is Mo66, with its lowest 30 atoms held, in a cell of 1.11 nm² by 25 Å, with a dipole correction. Its k-mesh is 2×2 shifted for structures and 3×3 for energies, which are extrapolated from a Gaussian smearing of 0.2 eV. Each energy had a search for lower electronic states. rev-vdW-DF2's also tested for a magnet, and the other methods have spin only where it found one. In a bond or a structure the slab's atoms are marked (s) and the layer's (l), and z is from the slab's highest atom under the layer alone. Atoms count as bonded within 1.22 times the sum of their covalent radii plus 0.1 Å, and hollows of different stacking aren't told apart. Wavenumbers are with the slab held still, so by the reduced mass the stretch of a bond to one of its atoms is too low, by up to about half where that atom is much the lighter. The layer is held still too, so the stretch of a heavy atom's bond to one of its light atoms can be several times too low. The layer's copies are spectators, and whatever the equation names is added to them. Every structure has that same count, which stay whole on the slab but are arranged anew, and its energy is taken against the layer alone, as its own search arranged it, which needn't be the lowest way. What is added can squeeze the spectators into the rest of a small cell, which can cost more than on a wide face at this coverage. Only a metal atom that is added, bare or in a complex, may bond to spectators, and not if one of its ligands is their like. Any other bond to one counts as another species, and so as another step. Whether such a layer would form, or last at a process's temperature, isn't tested here.", "the_layer_alone_in_rev-vdW-DF2": {"copies_by_their_bonds": {"C to 2 Mo": 6, "C to 3 Mo": 2}}, "known_errors": ["Against 9 binding energies of H, O and small molecules on Ru, Rh and Ir, derived from measurements, the mean absolute error was 0.33 eV (29% of the mean size) in rev-vdW-DF2, 0.49 (43%) in r²SCAN+rVV10, 0.33 (29%) in optB88-vdW and 0.29 (25%) in RPBE. In rev-vdW-DF2, all of them were too strong. RPBE's error is mostly that of NH₃ and two alkanes, which it binds too weakly or not at all. In rev-vdW-DF2, 7 differences between them of over 0.2 eV (0.61 on average) were 25% off, and 100% had the right sign. So rev-vdW-DF2 missed our pass mark (0.2 eV and 25%, with differences under 50% off and 85% right in sign). Trends between faces are barely tested. No measured case had a halogen, a precursor or a large ligand, or was on Mo or a compound.", "In all 26 whole reactions that were checked against tabulated enthalpies (of metal halides, carbonyls and RuO₄), all four methods put the way from the gaseous precursor to the film too far uphill, by a mean 1.6 to 1.9 eV a molecule (47% to 57% of the mean size). Their spread doesn't show this error, and how it's shared among the steps is unknown.", "That check is of clean faces. Among spectators only two values were checked, water's binding among O on Ru and CO's barrier to burning among O on Rh (with 0.44 of a layer, against the measured 0.5), and the mean absolute error was 0.18 eV (20% of the mean size) in rev-vdW-DF2, 0.33 (37%) in r²SCAN+rVV10, 0.18 (21%) in optB88-vdW and 0.27 (30%) in RPBE. These are too few for a pass.", "A lower arrangement may exist. A fragment that is no step's reactant has seldom had such a start.", "Of 161 random states and tops on covered faces, a search twice as long from another seed found one lower by over 0.1 eV for 29 (18%), by 1.12 eV at most, and only a higher one for 25. It found one for 1 of the 2 that had none.", "In 14 random cases with no spin in the narrower cells, VASP's r²SCAN+rVV10 gave the saddles' heights over their two ends within 0.008 eV of this program's on average (1.0% of their mean size), and 0.04 eV at worst."], "search": "The learned potential PET-MAD relaxed 56 starts, and then 32 changes to the lowest. The starts brought the free molecule down onto the layer or into a hole in it, or took its poses from the clean face, so a lower form may lie behind a barrier. Another learned potential relaxed the lowest again. DFT relaxed 3 of the proposed structures.", "reaction": "MoO2Cl2(g) → MoO2Cl2*", "its_energy_eV": {"covered": {"rev-vdW-DF2": -3.77, "r²SCAN+rVV10": -4.23, "optB88-vdW": -3.72, "RPBE": -0.94, "range": "3.29 eV, 104% of their mean size (0.51 eV without RPBE)", "signs": "agree"}, "clean": {"rev-vdW-DF2": -6.17, "r²SCAN+rVV10": -6.82, "optB88-vdW": -6.09, "RPBE": -4.15}}, "rise_from_the_clean_face_eV": {"rev-vdW-DF2": 2.39, "r²SCAN+rVV10": 2.59, "optB88-vdW": 2.37, "RPBE": 3.21, "range": "0.84 eV, 32% of their mean size (0.22 eV without RPBE)", "signs": "agree"}, "entrance": "PET-MAD pressed the molecule through the layer onto the slab and lifted it off in several ways, and DFT relaxed only the highest point of the lowest one or two, with the height of its centre held and springs that keep its bonds from stretching far, which can raise it. A point whose layer then moved by over 0.8 Å is passed over, so the easiest way in may be lower. It lay 5.1 Å from the slab, and at -0.31 eV against the free molecule in rev-vdW-DF2. So no clear barrier over the gas was seen, but the potential may hide one further in.", "in_rev-vdW-DF2": {"bonded": "Mo to 6 Mo; Cl to 1 Mo (×2); O to 2 Mo (×2)", "bonded_on_the_clean_face": "Mo to 6 Mo; Cl to 1 Mo; Cl to 2 Mo; O to 2 Mo (×2)", "bonds_to_the_slab_Å": {"Mo1–Mo(s)": [2.58, 2.61, 2.84, 2.96, 3.12, 3.13], "Cl2–Mo(s)": [2.58], "Cl3–Mo(s)": [2.55], "O4–Mo(s)": [1.99, 2.12], "O5–Mo(s)": [2.06, 2.06]}, "own_bonds_Å": {"Mo1–Cl2": 2.42, "Mo1–Cl3": 2.42, "Mo1–O4": 1.99, "Mo1–O5": 2.06}, "bader_charge_e": -2.18, "bader_charges_e": {"Mo1": 1.08, "Cl2": -0.59, "Cl3": -0.58, "O4": -1.04, "O5": -1.05}, "work_function_eV": {"the_layer_alone": 3.82, "with_it": 4.23}, "wavenumbers_cm-1": "104 130 153 162 169 176 189 280 312 326 358 418 477 525 541", "to_the_nearest_spectators_Å": ["Cl3–H(l) 2.49", "Cl3–H(l) 2.59", "Cl3–H(l) 2.59"], "structure_Å": "Mo1 0.00 0.00 0.73; Cl2 -0.75 2.12 1.62; Cl3 2.17 0.53 1.67; O4 -1.67 -0.84 1.39; O5 0.96 -1.81 0.49; Mo(s) 1.11 -1.54 -1.54; Mo(s) -0.94 0.34 -1.64; Mo(s) 0.01 2.76 -0.76; Mo(s) 2.13 1.03 -0.83; Mo(s) -3.01 -0.37 0.00; Mo(s) -0.99 -2.31 0.02; H(l) 2.12 2.97 2.15; H(l) 3.52 -1.58 1.00; H(l) 4.73 0.53 2.09"}, "doubts": ["Some of these results are doubtful; see the notes after them."], "notes_on_the_results": {"doubts": ["In rev-vdW-DF2 2 of 5 starts of MoO2Cl2* on the clean face didn't stay as they were. The lowest of those became MoO2Cl* + Cl*, 0.04 eV above the given state, which may be short-lived.", "On PET-MAD 71 of 112 starts of MoO2Cl2* on the clean face broke up, so it may split as it lands. Its state is only the lowest that stayed whole."]}, "run_times": ["a search for a fragment's layers with the learned potential PET-MAD (138 atoms): 4,027 s on 16 vCPUs (AMD EPYC).", "anneals by molecular dynamics, and relaxations with a learned potential, and not DFT (98 atoms): 57 s on one shared H100.", "relaxations with a learned potential, and not DFT, 2 runs (98 to 103 atoms): 2 to 3 s each on one shared H100.", "rev-vdW-DF2 relaxation of a slab in our DFT code, 8 runs (98 to 103 atoms): 101 to 347 s each on 16 vCPUs (AMD EPYC, Intel Xeon).", "rev-vdW-DF2 single point on a slab in our DFT code, with a search for lower electronic states, 6 runs (98 to 103 atoms): 35 to 766 s each on 16 vCPUs (AMD EPYC).", "a search for a fragment's poses with the learned potential PET-MAD (71 atoms): 1,228 s on 16 vCPUs (AMD EPYC).", "a search for a fragment's poses among spectators with the learned potential PET-MAD, 2 runs (103 atoms): 1,084 to 1,749 s each on 16 vCPUs (AMD EPYC, Intel Xeon).", "r²SCAN+rVV10 single point on a slab in our DFT code, with a search for lower electronic states, 4 runs (98 to 103 atoms): 206 to 336 s each on 16 vCPUs (AMD EPYC).", "optB88-vdW single point on a slab in our DFT code, with a search for lower electronic states, 4 runs (98 to 103 atoms): 84 to 143 s each on 16 vCPUs (AMD EPYC).", "RPBE single point on a slab in our DFT code, with a search for lower electronic states, 4 runs (98 to 103 atoms): 61 to 108 s each on 16 vCPUs (AMD EPYC).", "rev-vdW-DF2 force constants of an adsorbate by finite differences in our DFT code (103 atoms): 632 s on 16 vCPUs (AMD EPYC).", "rev-vdW-DF2 relaxation with a molecule's height held in our DFT code, with the learned potential PET-MAD choosing the steps, 2 runs (103 atoms): 235 to 480 s each on 16 vCPUs (AMD EPYC)."]}